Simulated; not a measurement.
{"formula": "Pt3Tl2", "space_group": "P6_3/mmc", "property": "orbital make-up of the electronic states", "method": {"name": "r²SCAN, with Löwdin's projections of the states", "program": "our DFT code", "known_error": "In our tests on 61 crystals, our DFT code and VASP agreed within 0.05 eV on a centre and 1 point on a share nine times in ten, but another choice of orbitals often changes a share by 10 to 60% of itself, and typically moves a centre by 0.1 eV, or by 0.3 for an early metal's d and 0.7 for a metal's p."}, "notes": ["Our DFT code projects the states on free atoms' orbitals, made orthogonal by Löwdin's method, and our own script averages over energy, so counts and shares are approximate.", "A shell's centre is the mean energy of the middle 80% of its filled states, over all its element's atoms, and its marks are the means around their 10% and 90% points. Its count includes its share of the bonds, so a formally empty shell has one too.", "Energies are from the Fermi level, and states are counted down to −12 eV, or −17 for Tl 6s and Tl 6p. A shell may have gaps between its marks, so its centre is a mean and needn't be a level. Weight in a distant band can pull a mark far out, and the centre too.", "Densities of states are of both spins, and are converged to about 5%, except beside narrow peaks and in dips. Those at the Fermi level are averaged over about 0.1 eV, so beside a steep edge they take in its tail.", "The rest of the states lies in shells that aren't named, such as most elements' outer s, or in no orbital, as between the atoms. Most metals' empty p shells aren't projected on, so their neighbours' counts and shares take in part of that weight.", "These states are calculated without spin–orbit coupling, which would split Pt 5d and Tl 6p."], "structure": {"cell": {"a": 5.688, "c": 14.02}, "sites": [["Pt", "12k", 0.166, 0.332, 0.0866], ["Tl", "2b", 0, 0, 0.25], ["Tl", "2c", "1/3", "2/3", 0.25], ["Tl", "4f", "1/3", "2/3", 0.592]], "relaxed_in": "r²SCAN", "starting_structure": "a measured one from the Crystallography Open Database"}, "values": {"filled_shells": {"Pt 5d": {"electrons_per_atom": 9.0, "centre_eV": -2.95, "lower_mark_eV": -5.1, "upper_mark_eV": -1.1}, "Tl 6s": {"electrons_per_atom": 1.4, "centre_eV": -6.77, "lower_mark_eV": -9.2, "upper_mark_eV": -1.3}, "Tl 6p": {"electrons_per_atom": 1.8, "centre_eV": -3.98, "lower_mark_eV": -8.0, "upper_mark_eV": -1.1}}, "states_at_the_fermi_level_per_eV_per_atom": 0.1, "mean_states_per_eV_per_atom_in_ranges_from_the_fermi_level": {"−1.5 to 0 eV": 0.9, "−0.3 to 0 eV": 0.12, "0 to 0.3 eV": 0.18, "0 to 1.5 eV": 0.36}, "shares_at_the_fermi_level_percent": {"Pt 5d": 62, "Tl 6p": 22, "Tl 6s": 5, "the rest": 11}, "states_at_the_fermi_level_per_eV_per_atom_of_its_element": {"Pt 5d": 0.1, "Tl 6s": 0.011, "Tl 6p": 0.056}}, "ground_state": {"method": "r²SCAN", "program": "our DFT code", "energy_above_hull_meV_per_atom": 0, "magnetic_order": "none"}, "notes_on_the_results": {"notes": ["Within 1.5 eV of the Fermi level the density of states, per eV and atom and averaged over about 0.1 eV, is highest (1.69) at −1.45 eV. Within 1.5 eV of the Fermi level it is lowest (0.087) at −0.05 eV."]}, "run_times": {"this_property": ["Our DFT code, r²SCAN single point with density of states (20 atoms, 147 k-points, 845-point k-mesh for the density of states): 28 s on 16 vCPUs (AMD EPYC)."]}}